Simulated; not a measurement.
{"formula": "CaLaNiGa", "space_group": "Amm2", "property": "relaxed structure and formation energy", "method": {"name": "r²SCAN", "program": "dft", "known_error": "On alloys and other crystals with few anions or none in our tests, it missed measured formation enthalpies by 0.05 eV per atom and volumes by 1.5% on average. Its competing phases and elements may have used any of our builds. Put on one zero, their energies agreed within 0.13 meV per atom in nine of ten, but about one magnetic run in fifty ended in another state."}, "notes": ["A learned potential took the relaxation's first steps, and DFT finished it. No distortion of lower symmetry was looked for, except any that an order of spins or orbitals brings, so the crystal may be unstable against one.", "The hull is built from a list of measured and predicted phases of these elements, in the same method. Most of those were relaxed by a learned potential and then loosely by DFT, which in a few left the potential's cell as it was.", "In our tests the cohesive energies of 22 transition metals missed by 0.4 eV per atom on average, and a compound carries its elements' errors in proportion.", "The states at the Fermi level are averaged over about 0.1 eV.", "Our list of phases has no other structure of this formula, so none was compared."], "structure": {"cell": {"a": 3.961, "b": 4.135, "c": 12.052}, "sites": [["Ca", "2a", 0, 0, 0], ["La", "2b", 0.5, 0, 0.2837], ["Ni", "2a", 0, 0, 0.7142], ["Ga", "2b", 0.5, 0, 0.5851]], "relaxed_in": "r²SCAN", "before_relaxation": {"source": "a calculated one from the Alexandria database", "space_group": "Amm2", "cell": {"a": 4.022, "b": 4.139, "c": 11.964}, "sites": [["Ca", "2a", 0, 0, 0], ["La", "2b", 0.5, 0, 0.2858], ["Ni", "2a", 0, 0, 0.7164], ["Ga", "2b", 0.5, 0, 0.5849]]}}, "values": {"formation_energy_eV_per_atom": -0.364, "energy_above_hull_meV_per_atom": 97, "cohesive_energy_eV_per_atom": 3.74, "band_gap_eV": 0.0, "states_at_fermi_level_per_eV_per_atom": 0.76, "unenhanced_sommerfeld_coefficient_mJ_per_K2_per_mol_of_atoms": 1.8, "density_g_per_cm3": 5.17, "volume_Å3_per_atom": 24.67, "magnetic_order": "none", "dimensions_of_bonding": 3, "is_polar": true, "nearest_neighbours_Å": {"Ni–Ga": 2.52, "La–Ni": 2.98, "Ca–Ga": 3.04}, "neighbours": {"Ca": "4 Ga at 3.04 Å, 3 Ni (2 at 3.31 and 1 at 3.44 Å) and 6 La (4 at 3.87 and 2 at 3.95 Å)", "La": "4 Ni at 2.98 Å, 3 Ga (2 at 3.16 and 1 at 3.63 Å), 6 Ca (4 at 3.87 and 2 at 3.95 Å) and 2 La at 3.96 Å", "Ni": "2 Ga at 2.52 Å (104° apart), 4 La at 2.98 Å and 3 Ca (2 at 3.31 and 1 at 3.44 Å)", "Ga": "2 Ni at 2.52 Å (104° apart), 4 Ca at 3.04 Å and 3 La (2 at 3.16 and 1 at 3.63 Å)"}, "shortest_distances_of_other_pairs_Å": {"Ca–Ca": 3.96, "Ni–Ni": 3.96, "Ga–Ga": 3.96}, "lowest_mixture_of_other_formulas": [{"formula": "LaNiGa", "space_group": "P2_1/c", "share_of_atoms": 0.75, "formation_energy_eV_per_atom": -0.615, "structure_is_from": "the Materials Project"}, {"formula": "Ca", "share_of_atoms": 0.25}], "energy_above_that_mixture_meV_per_atom": 97}, "notes_on_the_results": {"notes": ["The formation energy is relative to fcc Ca, double hcp La, ferromagnetic fcc Ni and α-Ga.", "No lower state came from starting with parallel or opposed spins."]}, "run_times": {"relaxation_and_ground_state": ["The learned potential PET-OMat, first guess at the structure, which DFT may not use (4 atoms): 8 s on 4 vCPUs (AMD EPYC).", "r²SCAN single point, 10 runs: from 10 s (4 atoms, 336 k-points, light settings) to 48 s (8 atoms, 168 k-points, spin-polarised, light settings) on 4 vCPUs (Intel Xeon), summing to 4.3 min.", "r²SCAN single point (8 atoms, 192 k-points, spin-polarised, light settings): 14 s on 16 vCPUs (Intel Xeon).", "r²SCAN relaxation (4 atoms, 400 k-points, 7 steps): 45 s on 4 vCPUs (Intel Xeon).", "r²SCAN relaxation (4 atoms, 2,112 k-points, 6 steps): 52 s on 16 vCPUs (Intel Xeon).", "r²SCAN single point with band energies (4 atoms, 480 k-points, bands at 358 k-points): 26 s on 4 vCPUs (Intel Xeon).", "Together these used 40 vCPU-minutes."]}}